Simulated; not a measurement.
{"formula": "LaZn5", "space_group": "P6/mmm", "property": "phonon-limited electrical resistivity", "method": {"name": "Harmonic phonons and their coupling to the electrons by linear response in r²SCAN, without spin–orbit coupling, and then the Boltzmann equation, whose result our own script scales to the converged plasma energy", "program": "dft", "known_error": "In our tests it gave 0.35 to 1.6 times the measured resistivities of 37 compounds, and typically 0.85 times."}, "notes": ["The mesh of phonons stands for a supercell 13 Å wide. The electrons' smearing of 0.4 eV, with which the phonons were calculated, can hide a weak charge-density wave. For the sums over the Fermi surface, the phonons and their coupling were interpolated onto a much denser mesh.", "The resistivity that is given without an axis is the inverse of the conductivity's mean over directions, the mean free path is a mean too, and the plasma energy a root mean square.", "In our tests on 20 superconductors, λ in r²SCAN was typically 1.5 times the value inferred from experiment."], "caution": "The crystal's structure or ground state is in some doubt; see the notes after the results.", "values": {"resistivity_300K_microohm_cm": 31, "resistivity_by_axis_300K_microohm_cm": {"a": 39, "c": 22}, "resistivity_rise_300K_percent_per_K": 0.35, "resistivity_77K_microohm_cm": 6.1, "resistivity_of_8nm_wire_along_best_of_three_axes_300K_microohm_cm": 32, "current_weighted_mean_free_path_300K_nm": 6.3, "drude_lifetime_300K_fs": 8.4, "electronic_thermal_conductivity_by_wiedemann_franz_300K_W_per_m_K": 24, "plasma_energy_eV": 4.3, "plasma_energy_by_axis_eV": {"a": 4.0, "c": 5.0}, "root_mean_square_fermi_speed_1e6_m_per_s": 0.6, "states_of_both_spins_at_fermi_level_per_eV_per_atom": 0.36, "electron_phonon_coupling_lambda": 0.55, "transport_electron_phonon_coupling": 0.51, "phonon_energy_below_which_half_of_the_transport_coupling_lies_meV": 11, "phonon_energy_below_which_half_of_the_resistivity_at_77K_lies_meV": 11}, "structure": {"cell": {"a": 5.423, "c": 4.205}, "sites": [["La", "1a", 0, 0, 0], ["Zn", "2c", "1/3", "2/3", 0], ["Zn", "3g", 0.5, 0, 0.5]], "relaxed_in": "r²SCAN", "starting_structure": "a measured one from the Crystallography Open Database"}, "ground_state": {"method": "r²SCAN", "program": "dft", "energy_above_hull_meV_per_atom": 1, "magnetic_order": "none"}, "notes_on_the_results": {"notes": ["In μΩ cm, the resistivity is 1207 times the transport coupling, λ_tr, over the square of the plasma energy in eV, times 0.98 for how fully 300 K excites the phonons, and times 0.95 for the rest: the current favours the states that scatter least, and the bands change within kT of the Fermi level. The rise with temperature and the value at 77 K are by Ziman's formula, which at 77 K lay 10 to 80% above the full Boltzmann equation in our tests.", "The wire is a square one along c, the best of three directions at right angles, whose walls scatter every electron diffusely. Wires in other directions may differ: in our two tests on cubic metals, they gave up to 7% more in NiAl, and about twice as much in ReO₃.", "The mean free path isn't scaled to the converged plasma energy, and its convergence with the mesh for the Fermi surface wasn't checked. With an eighth of the points on the mesh for the Fermi surface, the resistivity comes out 3% higher, and changes by up to 5% along single directions, and the wire's differs by 8%. That is usually mostly the coarser mesh's own error, and no error bar. The full mesh's density of states is within 3% of the converged one. The phonons' own mesh wasn't refined. The phonons were calculated directly at none of the wavevectors that would double the primitive cell, so an instability there could be missed.", "The remaining notes are on the crystal's structure and ground state.", "Learned potentials relaxed some other structures of this formula and put them higher, and DFT didn't calculate them, so one may still be lower."]}, "run_times": {"this_property": ["r²SCAN single point, 2 runs (6 atoms): 7 s (150 k-points) and 10 s (972 k-points) on 4 vCPUs (AMD EPYC).", "r²SCAN relaxation (6 atoms, 441 k-points, 2 steps): 8 s on 4 vCPUs (AMD EPYC).", "r²SCAN DFPT electron–phonon coupling with its ground state, Boltzmann resistivity and Eliashberg equations (6 atoms, 9×9×9 k-mesh, 3×3×3 q-mesh, 20×20×20 fine k- and q-mesh): 74 min on 60 vCPUs (Intel Xeon).", "Together these used 74 vCPU-hours."]}}